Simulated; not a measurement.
{"formula": "Sc7SnS5", "space_group": "Cmcm", "property": "Bader charges", "method": {"name": "r²SCAN, with Bader's analysis of the density", "program": "our DFT code", "known_error": "In our tests on over 100 crystals, our DFT code's and VASP's mean charges of an element differed by 0.01 e in the median, and by about 0.3 e at most, in perchlorates, where our DFT code's match a calculation with all the electrons."}, "notes": ["Sites are numbered by element in the order of the structure's list, and are given only where an element's atoms differ by 0.05 e or more.", "A Bader charge is not an oxidation state: in a salt it's usually smaller, and in an alloy it also counts how the atoms share the space.", "Our own script averages the atoms' charges, and gives any maximum of the density on a bond between two like atoms of a non-metal or metalloid to those atoms.", "Electrons between the atoms, as in an electride, count as an atom's unless the density has a maximum there.", "The values leave out spin–orbit coupling."], "structure": {"cell": {"a": 3.697, "b": 12.249, "c": 21.977}, "sites": [["Sc", "4c", 0, 0.4916, 0.25], ["Sc", "8f", 0, 0.0934, 0.6126], ["Sc", "8f", 0, 0.1762, 0.173], ["Sc", "8f", 0, 0.3611, 0.5354], ["Sn", "4c", 0, 0.8066, 0.25], ["S", "4a", 0, 0, 0], ["S", "8f", 0, 0.2746, 0.0714], ["S", "8f", 0, 0.4543, 0.6393]], "relaxed_in": "r²SCAN", "starting_structure": "a calculated one from the Alexandria database"}, "values": {"mean_charges_e": {"Sc": 1.47, "Sn": -2.04, "S": -1.66}, "charges_of_unlike_sites_e": {"Sc1": 1.31, "Sc2": 1.58, "Sc3": 1.27, "Sc4": 1.65, "S1": -1.54, "S2": -1.67, "S3": -1.7}, "mean_basin_volumes_Å3": {"Sc": 12.2, "Sn": 39.0, "S": 24.8}}, "ground_state": {"method": "r²SCAN", "program": "our DFT code", "energy_above_hull_meV_per_atom": 14, "magnetic_order": "none"}, "run_times": {"this_property": ["Our DFT code, r²SCAN single point with Bader charges (26 atoms, 216 k-points): 24 s on 16 vCPUs (AMD EPYC)."]}}